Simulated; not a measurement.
{"formula": "Rb3Bi2InS6", "space_group": "C2/m", "property": "refractive index and optical absorption", "method": {"name": "r²SCAN+rVV10 by independent particles, moved to HSE06's gap, without excitons, local fields, phonons or spin–orbit coupling", "program": "dft", "known_error": "In our tests on 54 crystals with direct gaps over 1.2 eV, it missed the refractive index measured below the gap by 3% on average, while Abbe numbers were about a quarter too high, and absorption near the edge was often only half the measured."}, "notes": ["If p, d or f levels of Bi form a band edge, spin–orbit coupling mixes them, which can brighten a weak or forbidden transition, though not one that parity forbids, and can shrink the spread between polarisations.", "The onsets share the error of HSE06's gap. In our tests on 56 compounds of Tl, Pb or Bi, HSE06 without spin–orbit coupling missed the measured gap by 0.5 eV on average, and was usually too wide.", "Coordinates of k are in the reciprocal axes of the conventional cell.", "The remaining notes are on the crystal's structure and ground state.", "Without spin–orbit coupling, the gap in r²SCAN+rVV10 of a compound of Pb, Bi or Po can be far wider than the real one, as it is in PbTe and Bi₂Te₃.", "With spin–orbit coupling a gap in r²SCAN+rVV10 is usually too narrow, so it needn't be nearer the real one than the gap without."], "caution": "Some of these results are doubtful; see the notes after them.", "values": {"refractive_index_at_long_wavelengths": 2.58, "electronic_permittivity": 6.68, "refractive_index_at_589_nm": 2.82, "refractive_index_at_589_nm_by_polarisation": {"perpendicular to the ab plane": 2.61, "along a": 2.92, "along b": 2.92}, "birefringence_at_long_wavelengths": 0.219, "birefringence_at_589_nm": 0.308, "abbe_number": null, "onset_of_direct_absorption_at_1_per_μm_eV": 2.96, "onset_above_band_gap_eV": 0.56, "onset_of_direct_absorption_at_10_per_μm_eV": 3.16, "direct_absorption_at_589_nm_per_μm": 0, "efficiency_of_an_ideal_solar_cell_0.5_μm_thick_by_direct_absorption_percent": 4.4}, "structure": {"cell": {"a": 7.048, "b": 12.198, "c": 7.975, "beta": 107.18}, "sites": [["Rb", "2a", 0, 0, 0], ["Rb", "4g", 0, 0.3276, 0], ["Bi", "4h", 0, 0.166, 0.5], ["In", "2d", 0, 0.5, 0.5], ["S", "4i", 0.2503, 0, 0.6988], ["S", "8j", 0.2232, 0.342, 0.696]], "relaxed_in": "r²SCAN+rVV10", "starting_structure": "a calculated one from the Alexandria database"}, "ground_state": {"method": "r²SCAN+rVV10", "program": "dft", "energy_above_hull_meV_per_atom": 26, "magnetic_order": "none"}, "notes_on_the_results": {"notes": ["Every transition is moved up by 0.38 eV, which makes the least direct gap 2.43 eV, as in HSE06. The band gap in HSE06 is 2.40 eV, and without phonons nothing is absorbed between the two.", "The transition across r²SCAN+rVV10's least direct gap, at the zone-boundary point k = (0, 0, 0.5), is forbidden or nearly so: its Kane energy 2|p|²/m is under 0.01 eV. The first transition at that point whose mean Kane energy is 1 eV or more lies 0.73 eV higher.", "Direct absorption that is under 1 per μm, but can still matter in a thick piece, begins at the least direct gap of 2.43 eV.", "Some polarisation reaches 1 per μm at 2.85 eV, and at 3.06 eV all of them do, a spread of 0.21 eV. The first polarisation lies perpendicular to the ab plane and the last along a, 89° apart.", "Up to 9 eV, the mean ε₂, smoothed by 0.1 eV, has peaks of 14 at 4.2 eV, 15 at 4.7 eV, 11 at 5.6 eV and 5.2 at 7.7 eV.", "The mean index rises by 0.2284 from 656 to 486 nm, for an Abbe number of 8.0, which doesn't count, since the crystal absorbs at or near those wavelengths.", "Sunlight (AM1.5G) offers 7.4 mA/cm² above the band gap of 2.40 eV, of which a film 500 nm thick on a mirror, with no reflection at its front, absorbs 2.3. With only the radiative loss of a perfect absorber with that gap, a film's efficiency would be 4.4%.", "Spin–orbit coupling, which is left out, narrows the least direct gap by 0.52 eV, and may move the onsets by as much. The absorption at 589 nm could then be much stronger. A solar cell's efficiency could be far from this one."]}, "run_times": {"this_property": ["HSE06 single point with band energies (12 atoms, 30 k-points, bands at 6 k-points): 21 s on 16 vCPUs (Intel Xeon).", "r²SCAN+rVV10 single point with independent-particle optics (12 atoms, 60 k-points, 30-point k-mesh for the optics, 112 bands, k·p interpolation between the k-points): 2.4 min on 4 vCPUs (Intel Xeon).", "r²SCAN+rVV10 single point with independent-particle optics (12 atoms, 60 k-points, 1 k-point for the optics, 23 empty bands): 55 s on 4 vCPUs (Intel Xeon).", "Together these used 19 vCPU-minutes."]}}